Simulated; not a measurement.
{"formula": "Ba3Sb2O6", "space_group": "P-1", "property": "Seebeck coefficient against doping and temperature", "of": {"carriers": "holes"}, "method": {"name": "Boltzmann equation at a constant relaxation time, on r²SCAN's bands with spin–orbit coupling", "program": "The DFT code and BoltzTraP2 26.3.1", "known_error": "In our only tests with gaps over 1 eV in r²SCAN, on three oxides and TiCoSb, whose gaps reach 2.2 eV, it fell short of all 14 measured coefficients, typically by a third. Our checks add no k-points between the lines that a note describes, so a value can occasionally be off by several times what they show, above all where many bands cross near an edge, as in a supercell."}, "notes": ["Each mass is that of one parabolic band with as many holes and the same conductivity or Seebeck coefficient.", "The values without an axis are for grains of all orientations side by side. In so low a symmetry the axes are the conductivity's principal ones, which are found anew at each doping and temperature.", "While one sign of carrier conducts, the coefficient depends on how the relaxation time changes with energy, and not on its length. The second set of values has scattering in proportion to the density of states, which in doped crystals missed measurements by more, nearly always falling short, and sometimes had the wrong sign.", "The highest power factor is sought among the dopings of 10¹⁷ to 10²¹ per cm³ that give the coefficient the carriers' own sign, and leave the Fermi level within 0.5 eV of the gap.", "Doping only moves the Fermi level in the static crystal's bands, which is crude at 10²¹ per cm³. Phonon drag and polarons are left out, and whether the crystal can be so doped or so heated isn't calculated.", "The remaining notes are on the crystal's structure and ground state.", "The gap in r²SCAN is typically 20 to 30% too narrow, by our tests."], "caution": "Some of these results are doubtful; see the notes after them.", "values": {"net_doping_per_cm3": [1e+18, 1e+19, 1e+20, 1e+21], "seebeck_coefficient_microvolt_per_K": {"300 K": [672, 474, 275, 66], "600 K": [696, 497, 297, 79], "900 K": [716, 518, 318, 111]}, "seebeck_coefficient_with_scattering_by_density_of_states_microvolt_per_K": {"300 K": [637, 439, 245, 82], "600 K": [698, 500, 301, 97], "900 K": [722, 524, 325, 121]}, "seebeck_coefficient_by_axis_microvolt_per_K": {"best conducting": {"300 K": [670, 472, 274, 67], "600 K": [696, 497, 297, 80], "900 K": [717, 518, 319, 116]}, "second": {"300 K": [669, 471, 272, 65], "600 K": [695, 497, 297, 80], "900 K": [714, 515, 316, 106]}, "third": {"300 K": [681, 483, 284, 65], "600 K": [697, 499, 298, 76], "900 K": [716, 518, 318, 107]}}, "conductivity_over_relaxation_time_1e18_per_ohm_m_s": {"300 K": [0.0026, 0.026, 0.24, 1.6], "600 K": [0.0014, 0.014, 0.14, 0.99], "900 K": [0.001, 0.01, 0.099, 0.76]}, "conductivity_over_relaxation_time_by_axis_1e18_per_ohm_m_s": {"best conducting": {"300 K": [0.004, 0.039, 0.38, 2.5], "600 K": [0.0022, 0.022, 0.21, 1.5], "900 K": [0.0016, 0.016, 0.15, 1.2]}, "second": {"300 K": [0.0021, 0.021, 0.2, 1.3], "600 K": [0.0011, 0.011, 0.11, 0.79], "900 K": [0.0008, 0.008, 0.078, 0.59]}, "third": {"300 K": [0.0017, 0.017, 0.16, 1.1], "600 K": [0.00096, 0.0096, 0.093, 0.67], "900 K": [0.0007, 0.0069, 0.068, 0.51]}}, "fermi_level_below_the_valence_band_top_eV": {"300 K": [-0.16, -0.1, -0.04, 0.04], "600 K": [-0.36, -0.24, -0.12, 0.02], "900 K": [-0.56, -0.39, -0.2, 0.0]}, "conductivity_mass_in_electron_masses": {"300 K": [11, 11, 12, 17], "600 K": [20, 20, 21, 28], "900 K": [28, 28, 28, 37]}, "seebeck_mass_in_electron_masses": {"300 K": [4.0, 4.0, 3.9, 2.3], "600 K": [2.4, 2.4, 2.3, 1.4], "900 K": [1.9, 1.9, 1.8, 1.4]}, "highest_power_factor_over_relaxation_time_1e10_W_per_m_K2_s": {"300 K": 2.2, "600 K": 1.5, "900 K": 1.4}, "doping_at_that_power_factor_per_cm3": {"300 K": 2e+20, "600 K": 3e+20, "900 K": 4e+20}, "seebeck_coefficient_at_that_power_factor_microvolt_per_K": {"300 K": 199, "600 K": 205, "900 K": 202}, "gap_of_these_bands_eV": 3.17}, "structure": {"cell": {"a": 6.166, "b": 9.799, "c": 12.159, "alpha": 105.02, "beta": 90.39, "gamma": 107.98}, "sites": [["Ba", "1a", 0, 0, 0], ["Ba", "2i", 0.1498, 0.2753, 0.7886], ["Ba", "2i", 0.2201, 0.3971, 0.2041], ["Ba", "2i", 0.3893, 0.7895, 0.4392], ["Ba", "2i", 0.4866, 0.966, 0.7996], ["Sb", "2i", 0.0453, 0.0986, 0.3777], ["Sb", "2i", 0.2387, 0.4956, 0.583], ["Sb", "2i", 0.3167, 0.6644, 0.9936], ["O", "2i", 0.0102, 0.5654, 0.3223], ["O", "2i", 0.0276, 0.1108, 0.22], ["O", "2i", 0.0664, 0.7487, 0.012], ["O", "2i", 0.2056, 0.9514, 0.3455], ["O", "2i", 0.2663, 0.0384, 0.6386], ["O", "2i", 0.3776, 0.7082, 0.6556], ["O", "2i", 0.3907, 0.68, 0.1516], ["O", "2i", 0.4353, 0.4184, 0.6584], ["O", "2i", 0.4365, 0.1616, 0.0205]], "relaxed_in": "r²SCAN", "starting_structure": "a measured one from the Crystallography Open Database"}, "ground_state": {"method": "r²SCAN", "program": "dft", "energy_above_hull_meV_per_atom": 0, "magnetic_order": "none"}, "notes_on_the_results": {"notes": ["The holes are so heavy that they may hop rather than move in bands, which the calculation assumes.", "The bands have a gap of 3.17 eV, against a gap of 3.17 eV without spin–orbit coupling.", "Within 0.3 eV of their top, the valence bands have maxima at the zone-boundary point k = (0, 0, 0.5) (one valley), at the zone-boundary point k = (0, 0.5, 0) (one valley, 0.28 eV lower) and at the zone-boundary point k = (0.5, 0, −0.5) (one valley, 0.29 eV lower). Here k is in the reciprocal axes of the conventional cell. Valleys with a barrier of under 15 meV between them count as one. Where two bands cross, the interpolation can make the crossing look like a valley.", "The sums count the calculated bands' states within 1.2 eV of the band edges, with BoltzTraP2's limit on the Fermi function's argument (fd._FD_XMAX) set to 60. For the second set, our script finds the mean squared velocity at each energy in bins of 0.005 meV, on up to eight randomly shifted k-meshes.", "BoltzTraP2 interpolated the bands from 345 k-points that symmetry leaves distinct, and misses further points near the edges by about 3 meV. The crystal's lattice planes lie up to 11.7 Å apart, so each k-point near a band edge was put on a line of 12 across the zone, at right angles to those planes. As a check, the sums were repeated with lines of half as many, and with a Fourier series that is smoother from one line to the next, each time with other random shifts. That changes the given tables of Seebeck coefficients and conductivities by 2% or less, with a coefficient's size taken as at least 86 μV/K and at most 500."]}, "run_times": {"this_property": ["r²SCAN+SOC single point with band energies, 2 runs (33 atoms, 18 k-points): 70 s (bands at 37 k-points) and 2.5 min (bands at 129 k-points) on 16 vCPUs (AMD EPYC).", "r²SCAN+SOC single point with band energies, 2 runs (33 atoms, 18 k-points): 5.6 min (bands at 109 k-points) and 6.6 min (bands at 108 k-points) on 16 vCPUs (Intel Xeon).", "BoltzTraP2, band interpolation and Boltzmann transport, 3 runs (33 atoms, 16 bands): from 10 s (174 irreducible k-points) to 15 s (345 irreducible k-points) on 4 vCPUs (AMD EPYC), summing to 37 s.", "BoltzTraP2, band interpolation and search for valleys (33 atoms, 16 bands, 134 irreducible k-points): 2 s on 4 vCPUs (Intel Xeon).", "Together these used 4.3 vCPU-hours."]}}